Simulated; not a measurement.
{"formula": "NaUO3", "space_group": "R3c", "property": "relaxed structure and formation energy", "method": {"name": "r²SCAN+U (U = 1 eV on uranium)", "program": "dft", "known_error": "On oxides and halides of Ce and uranium in our tests, it missed measured formation enthalpies by 0.04 eV per atom on average."}, "notes": ["The values with spin–orbit coupling rest on a further run, with no atom moved and the spins started along c. All the others leave it out.", "The hull is built from a list of measured and predicted phases of these elements, in the same method. Most of those were relaxed by a learned potential and then loosely by DFT, which in a few left the potential's cell as it was.", "The energies of the metals with a U, and of O₂, F₂ and Cl₂, each have a shift that is fitted to measured formation enthalpies.", "The formation energy is relative to bcc Na, uranium's fitted energy and O₂'s fitted energy.", "The moments on uranium are the spins alone, without the orbital moment, which opposes the spin and is usually as large or larger. The real moments on uranium, and their order, may be quite different, or they may vanish.", "Uranium has no stable isotope, so this crystal is radioactive.", "The formation energy isn't corrected for spin–orbit coupling.", "In our tests on UO₂, CeO₂ and CeF₃, the gap in r²SCAN+U was about 1 to 3 eV too narrow (against the measured gaps in Chen and Kaltsoyannis, J. Phys. Chem. C 126, 11426, 2022; Lukens et al., Chemical Science, 2023; and Itoh et al., Journal of Luminescence, 2009).", "With spin–orbit coupling a gap in r²SCAN+U is usually too narrow, so it needn't be nearer the real one than the gap without.", "r²SCAN+U can choose the wrong magnetic order, or give one to a crystal that really has none."], "caution": "Some of these results are doubtful; see the notes after them.", "structure": {"cell": {"a": 5.804, "c": 14.77}, "sites": [["Na", "6a", 0, 0, 0], ["U", "6a", 0, 0, 0.2288], ["O", "18b", 0.0732, 0.342, 0.3077]], "relaxed_in": "r²SCAN+U (U = 1 eV on uranium)", "before_relaxation": {"source": "a guess, made by putting other elements into another crystal's structure, and relaxing or resizing it with learned potentials", "space_group": "R3c", "cell": {"a": 5.803, "c": 14.654}, "sites": [["Na", "6a", 0, 0, 0], ["U", "6a", 0, 0, 0.2376], ["O", "18b", 0.0723, 0.3393, 0.318]]}}, "values": {"formation_energy_eV_per_atom": -3.111, "energy_above_hull_meV_per_atom": 5, "band_gap_eV": 2.46, "gap_is_direct": false, "least_direct_gap_eV": 2.47, "density_g_per_cm3": 7.15, "volume_Å3_per_atom": 14.36, "magnetic_order": "antiferromagnetic", "kind_of_order_is_decided_in_this_method": true, "net_moment_μB_per_formula_unit": 0.0, "band_gap_with_spin_orbit_eV": 2.05, "dimensions_of_bonding": 3, "is_polar": true, "nearest_neighbours_Å": {"U–O": 2.15, "Na–O": 2.37}, "neighbours": {"Na": "6 O (3 at 2.37 and 3 at 2.71 Å)", "U": "6 O (3 at 2.15 and 3 at 2.16 Å) [UO₆ octahedron]", "O": "2 U at 2.15 and 2.16 Å and 2 Na at 2.37 and 2.71 Å"}, "shortest_distances_of_other_pairs_Å": {"Na–U": 3.38}, "lowest_mixture_of_other_formulas": [{"formula": "NaU5O12", "space_group": "C2/m", "share_of_atoms": 0.45, "formation_energy_eV_per_atom": -3.459, "structure_is_by_analogy": true}, {"formula": "Na2UO4", "space_group": "Pbam", "share_of_atoms": 0.35, "formation_energy_eV_per_atom": -2.785, "structure_is_from": "the Materials Project"}, {"formula": "Na3UO4", "space_group": "Fmmm", "share_of_atoms": 0.2, "formation_energy_eV_per_atom": -2.647, "structure_is_by_analogy": true}], "energy_above_that_mixture_meV_per_atom": -50}, "measured": ["Measured on NaUO3 (orthorhombic CaTiO3 type, Pnma): density 7.2 g/cm³ (X-ray density, X-ray powder diffraction).", "Measured on NaUO3 (Pnma): formation enthalpy -1497.6 kJ/mol, or -3.1043 eV/atom (298.15 K, solution calorimetry).", "Measured on NaUO3 (Pnma): formation enthalpy -1494.9 kJ/mol (298.15 K, solution calorimetry).", "Measured on NaUO3 (Pnma): volume 14.14 Å³/atom (diffraction).", "Measured on NaUO3 (Pnma): volume 14.11 Å³/atom (diffraction)."], "notes_on_the_results": {"notes": ["DFT reaches this structure both by itself and after a learned potential has taken the relaxation's first steps. No distortion of lower symmetry was looked for, except any that an order of spins or orbitals brings, so the crystal may be unstable against one.", "Through its 6 O, Na shares a face with 1 U, edges with 3 U, and corners with 6 Na (Na–O–Na 110°) and 3 U. Through its 6 O, U shares a face with 1 Na, edges with 3 Na, and corners with 3 Na and 6 U (U–O–U 149°).", "The crystal lies 5 meV per atom above another structure of this formula, a measured one (COD 1533800) in space group Pnma. That structure has a formation energy of −3.117 eV per atom and 14.1 Å³ per atom, and is listed with 20 atoms in its primitive cell. On its own mesh of k-points, that structure's gap is 2.4 eV in r²SCAN+U (a full calculation may find another magnetic order, and a gap that differs by about 1 eV).", "Occupations of the f shells' natural orbitals, out of 1 for each spin, with U = 1 eV on uranium: U, majority 1.00, 0.23, 0.22 × 2, 0.08 × 3 and minority 0.17 × 3, 0.08 × 3, 0.00. These 5f orbitals are found without spin–orbit coupling, which would mix them, so the real states are combinations of them.", "The electrons with a U may settle in several states, and this is the lowest that a search found in this cell.", "The band gap is indirect, from the zone-boundary point k = (0, 0, 1.5) to Γ. The least direct gap lies at Γ. Here k is in the reciprocal axes of the conventional cell."]}, "run_times": {"relaxation_and_ground_state": ["The learned potential PET-OMat, first guess at the structure, which DFT may not use (10 atoms): 6 s on 4 vCPUs (AMD EPYC).", "r²SCAN+U single point, 13 runs: from 12 s (10 atoms, 4×4×4 k-mesh, light settings) to 1.8 min (10 atoms, 320 k-points, spin-polarised) on 4 vCPUs (Intel Xeon), summing to 9.3 min.", "r²SCAN+U single point, 2 runs (spin-polarised): 26 s (20 atoms, 32 k-points, light settings) and 29 s (10 atoms, 320 k-points) on 16 vCPUs (Intel Xeon).", "r²SCAN+U search for the lowest filling of the orbitals, 3 runs (10 atoms, 16 k-points, spin-polarised, light settings): 14 to 69 s each on 4 vCPUs (Intel Xeon), summing to 2.4 min.", "r²SCAN+U relaxation, 2 runs (10 atoms, spin-polarised): 2.2 min (50 k-points, 6 steps) and 3.0 min (4×4×4 k-mesh, 8 steps) on 4 vCPUs (Intel Xeon).", "r²SCAN+U single point with band energies, 2 runs (10 atoms, 320 k-points, spin-polarised): 33 s (bands at 13 k-points) and 70 s (bands at 81 k-points) on 16 vCPUs (Intel Xeon).", "r²SCAN+U single point with band energies (10 atoms, 50 k-points, bands at 11 k-points, spin-polarised): 49 s on 4 vCPUs (Intel Xeon).", "r²SCAN+U+SOC single point with band energies (10 atoms, 50 k-points, bands at 11 k-points): 2.1 min on 4 vCPUs (Intel Xeon).", "r²SCAN+U+SOC single point with band energies (10 atoms, 50 k-points, with a search for the band edges over many further k-points): 4.2 min on 16 vCPUs (Intel Xeon).", "Together these used 3.2 vCPU-hours."]}}